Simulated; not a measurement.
{"material": "GaN with Y on 16.7% of the cation sites, stress-free", "series": ["GaN with 8 X on cation sites, in a cell of 48 formula units, stress-free: the element X changes", "Wurtzites with 8 Y on cation sites, in a cell of 48 formula units, stress-free: the host changes", "GaN with n Y on cation sites, in a cell of 48 formula units, stress-free: the number n changes"], "method": "Plane-wave PAW DFT in our DFT code, with static nuclei, in a neutral periodic cell of 48 formula units, Ga40Y8N48. Structures were searched with the learned potential PET-MAD, which also proposed the steps, and relaxed on r²SCAN+rVV10's forces at the k-point (¼, ¼, ¼). Values in r²SCAN, PBEsol and LDA are each relaxed again in that functional, on its own lattice, and HSE06's are single points on the r²SCAN+rVV10 structures. Energies, gaps and charges are taken on four k-points that include Γ, after a search for lower electronic states, which also tries spin in the main method, and in the others if the gap is narrow. A gap is between the last filled and the first empty level there, a defect's included. The smooth cutoff is centred at 570 eV, or 510 eV in HSE06. The cell's size and c/a are free, and it keeps its hexagonal shape. The cations are in one fixed quasi-random arrangement. Coordinations are Hoppe's effective ones, with their weighted bond lengths. The dopants' and vacancies' sites aren't searched again in the reversed state, so it can differ in energy. Uniform reversal is a climbing elastic band on which the columns of atoms along c are held in step. The atoms are otherwise free. A barrier is its top over the starting state. That top wasn't tested for a second unstable direction, so a lower way may lie beside it. The polarisation is half the charge that a reversal moves along c, by Berry phases. Those phases, and the images' and the reversed state's energies, are at (¼, ¼, ¼). The steepest slope is the field along c at which the band's own path would run downhill throughout. Nothing is relaxed in a field, so it only estimates the intrinsic coercive field. Real films switch by nuclei and moving walls, at lower fields. The free path holds no atoms, and its barrier depends on the cell's size. It was searched with PET-MAD, on which its way between the saddles rests. The other methods have only the saddle that is highest in the main one.", "known_errors": ["The checks against measurements give mean differences, for r²SCAN+rVV10 unless another method is named. Our marks were set beforehand. A value's is in brackets, and changes between compositions or stresses have to be within 50% of their size, with 80% going the right way.", "The polarisation, against the remanent one of AlScN, AlBN, AlYN, AlGdN, GaScN and ZnMgO films: 7% off on 15 values (mark 10%); the changes are 37% off; 6 of 6 go the right way. This met our marks.", "The steepest slope of a uniform reversal's energy against its polarisation, in stress-free cells, against alloy films' coercive fields: 4.0 times as large on 9 values (mark 50%). This missed our marks. In clamped AlScN it's 6 times. Films switch by nuclei and moving walls.", "That slope's relative changes, against those of coercive fields: the changes are 39% off; 12 of 14 go the right way. This met our marks.", "Barriers have no measured values. Other dopants weren't checked, nor the effects of vacancies.", "VASP's r²SCAN+rVV10 differs by 1% on 6 barriers (of 228 meV per formula unit on average).", "In undoped crystals, on 24 barriers (of 409 meV per formula unit on average), the differences from the RPA are 3% for r²SCAN+rVV10, 4% for r²SCAN, 8% for PBEsol, 4% for LDA and 2% for HSE06.", "The free path is searched twice, the second time harder, and the lower sound one is kept. ", "Our DFT code warns that the Berry phases' mesh is coarse, but 2×2×4 k-points changed 7 polarisations by 0.2% at most.", "Another quasi-random arrangement of the dopants changed 12 uniform barriers by 4% on average, and 19 meV per formula unit at most."], "starting_state": {"r²SCAN+rVV10": {"a_A": 3.284, "c_A": 5.246, "c_over_a": 1.597, "mean_u": 0.3821, "least_and_most_buckling_of_a_column_A": [0.3, 0.71], "volume_per_cation_site_A3": 24.51, "by_element": {"Ga": {"coordination": 4.0, "bond_A": 1.959, "bader_charge_e": 1.64}, "Y": {"coordination": 4.0, "bond_A": 2.214, "bader_charge_e": 2.0}, "N": {"coordination": 3.8, "bond_A": 1.978, "bader_charge_e": -1.7}}}, "gap_eV": {"r²SCAN+rVV10": 2.33, "HSE06": 3.16}}, "uniform_reversal": {"by the layered hexagonal structure": {"motion": "Each buckled layer flattens, and buckles the other way.", "barrier_meV_per_formula_unit": {"r²SCAN+rVV10": 358.6, "r²SCAN": 365.0, "PBEsol": 331.9, "LDA": 344.4, "HSE06": 360.6}, "polarisation_uC_per_cm2": {"r²SCAN+rVV10": 120.6, "r²SCAN": 120.0, "PBEsol": 120.4, "LDA": 122.7}, "steepest_slope_as_a_field_there_and_back_MV_per_cm": {"r²SCAN+rVV10": [30.8, 30.8], "r²SCAN": [30.3, 30.2], "PBEsol": [29.0, 29.0], "LDA": [30.5, 30.5]}, "reversed_state's_energy_meV_per_formula_unit": {"r²SCAN+rVV10": 2.9, "r²SCAN": 2.7, "PBEsol": 2.4, "LDA": 2.8}, "r²SCAN+rVV10": {"anions'_mean_travel_against_the_cations_A": 1.234, "effective_charge_of_an_anion_over_that_travel_e": -2.99, "images": {"charge_switched_uC_per_cm2": [0.0, 6.1, 15.8, 31.9, 56.0, 86.5, 120.9, 153.3, 183.5, 208.3, 224.9, 234.8, 241.1], "energy_meV_per_formula_unit": [0.0, 13.6, 57.7, 131.2, 228.9, 320.2, 358.7, 324.4, 236.7, 137.5, 61.9, 16.5, 2.9], "largest_force_left_eV_per_A": 0.04}}, "top": {"r²SCAN+rVV10": {"a_A": 3.419, "c_A": 4.742, "c_over_a": 1.387, "mean_u": 0.5001, "least_and_most_buckling_of_a_column_A": [-0.01, 0.01], "volume_per_cation_site_A3": 24.01, "by_element": {"Ga": {"coordination": 3.6, "bond_A": 1.963, "bader_charge_e": 1.66}, "Y": {"coordination": 4.7, "bond_A": 2.239, "bader_charge_e": 2.0}, "N": {"coordination": 3.5, "bond_A": 1.988, "bader_charge_e": -1.72}}}, "gap_eV": {"r²SCAN+rVV10": 1.59, "HSE06": 2.36}}}}, "lowest_free_path_found": {"search": "PET-MAD relaxed 10 paths, towards 1 reversed state. The one that was kept, by its r²SCAN+rVV10 top, began as the route by the layered hexagonal structure, taken by single columns. It has 18 high summits in PET-MAD, of which r²SCAN+rVV10 refined 1.", "barrier_meV_per_formula_unit": {"r²SCAN+rVV10": 90.2, "r²SCAN": 85.5, "PBEsol": 85.3, "LDA": 90.8, "HSE06": 83.2}, "r²SCAN+rVV10": {"barrier_eV_per_cell": 4.33, "barrier_over_the_lowest_uniform_one": 0.25, "columns_at_the_top": {"under a fifth of the way": 15, "on their way": 1, "over four fifths of the way": 8}}, "top": {"r²SCAN+rVV10": {"a_A": 3.302, "c_A": 5.288, "c_over_a": 1.602, "mean_u": 0.4594, "least_and_most_buckling_of_a_column_A": [-0.69, 0.71], "volume_per_cation_site_A3": 24.97, "by_element": {"Ga": {"coordination": 3.9, "bond_A": 1.954, "bader_charge_e": 1.64}, "Y": {"coordination": 4.0, "bond_A": 2.225, "bader_charge_e": 2.01}, "N": {"coordination": 3.7, "bond_A": 1.972, "bader_charge_e": -1.7}}}, "gap_eV": {"r²SCAN+rVV10": 2.04, "HSE06": 2.86}}}, "changes": {"from": "GaN, stress-free", "the barrier to uniform reversal by the layered hexagonal structure, in meV per formula unit": {"r²SCAN+rVV10": -131.6, "r²SCAN": -130.4, "PBEsol": -136.2, "LDA": -142.6, "HSE06": -129.1, "methods_agree_on_the_sign": "yes"}, "the barrier on the lowest free path found, in meV per formula unit": {"r²SCAN+rVV10": -36.0, "r²SCAN": -34.5, "PBEsol": -33.2, "LDA": -35.8, "HSE06": -33.2, "methods_agree_on_the_sign": "yes"}, "the polarisation that reverses by the layered hexagonal structure, in μC/cm²": {"r²SCAN+rVV10": -13.6, "r²SCAN": -13.5, "PBEsol": -13.3, "LDA": -13.9, "methods_agree_on_the_sign": "yes"}}, "r²SCAN+rVV10_structure_at_the_top_by_the_layered_hexagonal_structure": {"cell_A": [[10.257, 0.0, 0.0], [0.0, 11.844, 0.0], [0.0, 0.0, 9.484]], "fractional_positions": {"Ga": "0.0012 0.0017 0.9679; 0.1616 0.2467 0.9677; 0.9980 0.1627 0.2186; 0.1641 0.4099 0.2102; 0.9932 0.0002 0.4730; 0.1551 0.2477 0.4723; 0.9952 0.1670 0.7227; 0.1578 0.4083 0.7271; 0.0049 0.5023 0.9644; 0.1594 0.7570 0.9665; 0.0078 0.6740 0.2190; 0.1611 0.9251 0.2129; 0.9958 0.5015 0.4771; 0.1574 0.7545 0.4725; 0.9969 0.6680 0.7226; 0.1565 0.9231 0.7264; 0.3279 0.0005 0.9679; 0.4996 0.2475 0.9751; 0.3277 0.1702 0.2124; 0.4984 0.4021 0.2174; 0.5042 0.2454 0.4681; 0.3285 0.1634 0.7290; 0.3305 0.4923 0.9679; 0.5000 0.7522 0.9645; 0.4974 0.9280 0.2199; 0.5059 0.7538 0.4771; 0.5054 0.9209 0.7203; 0.8338 0.2543 0.9650; 0.6682 0.1619 0.2284; 0.6740 0.9970 0.4716; 0.8335 0.2482 0.4768; 0.6701 0.1620 0.7137; 0.8395 0.4206 0.7226; 0.6688 0.5014 0.9707; 0.8427 0.7482 0.9692; 0.8424 0.9189 0.2250; 0.6717 0.4997 0.4726; 0.8390 0.7511 0.4735; 0.6790 0.6734 0.7231; 0.8386 0.9156 0.7170", "Y": "0.3297 0.0037 0.4724; 0.5110 0.4063 0.7269; 0.3276 0.6672 0.2144; 0.3259 0.4853 0.4667; 0.3298 0.6722 0.7230; 0.6708 0.0005 0.9706; 0.8404 0.4140 0.2205; 0.6690 0.6728 0.2205", "N": "0.0005 0.0049 0.2171; 0.1582 0.2463 0.2060; 0.9976 0.1622 0.4796; 0.1376 0.4036 0.4693; 0.9949 0.0044 0.7241; 0.1626 0.2444 0.7341; 0.9926 0.1668 0.9622; 0.1646 0.4132 0.9688; 0.0222 0.5150 0.2154; 0.1541 0.7674 0.2052; 0.0023 0.6637 0.4802; 0.1455 0.9121 0.4704; 0.0024 0.5009 0.7262; 0.1469 0.7637 0.7341; 0.0008 0.6648 0.9614; 0.1648 0.9231 0.9694; 0.3295 0.0057 0.2173; 0.5003 0.2392 0.2192; 0.3278 0.1901 0.4672; 0.5220 0.4061 0.4710; 0.3278 0.9983 0.7231; 0.4995 0.2233 0.7226; 0.3320 0.1664 0.9740; 0.4981 0.4138 0.9709; 0.3330 0.4756 0.2191; 0.4966 0.7729 0.2173; 0.3298 0.6806 0.4711; 0.5168 0.9137 0.4796; 0.3182 0.4863 0.7171; 0.5205 0.7585 0.7243; 0.3327 0.6618 0.9688; 0.4826 0.9130 0.9608; 0.6690 0.9985 0.2238; 0.8339 0.2320 0.2328; 0.6676 0.1616 0.4719; 0.8334 0.4187 0.4756; 0.6757 0.9992 0.7184; 0.8306 0.2539 0.7092; 0.6698 0.1847 0.9703; 0.8398 0.4176 0.9673; 0.6486 0.4901 0.2076; 0.8543 0.7591 0.2347; 0.6686 0.6641 0.4753; 0.8347 0.9167 0.4684; 0.6876 0.5128 0.7351; 0.8385 0.7543 0.7080; 0.6723 0.6723 0.9676; 0.8530 0.9060 0.9737"}}, "run_times": ["one route's r²SCAN+rVV10 relaxations and elastic bands in our DFT code, with starts and steps from PET-MAD (96 atoms): 827 s on 4 vCPUs (AMD EPYC).", "a search for paths with PET-MAD, and its r²SCAN+rVV10 saddles in our DFT code (96 atoms): 2,525 s on 8 vCPUs (AMD EPYC).", "a search for paths with PET-MAD, and its r²SCAN+rVV10 saddles in our DFT code (96 atoms): 6,211 s on 16 vCPUs (AMD EPYC).", "r²SCAN+rVV10 single points in our DFT code, with a search for lower electronic states and Bader charges (96 atoms): 644 s on 8 vCPUs (AMD EPYC).", "the phases, bands and saddle relaxed again in r²SCAN, in our DFT code, with steps from PET-MAD (96 atoms): 730 s on 4 vCPUs (AMD EPYC).", "r²SCAN single points in our DFT code, with a search for lower electronic states (96 atoms): 244 s on 8 vCPUs (AMD EPYC).", "the phases, bands and saddle relaxed again in PBEsol, in our DFT code, with steps from PET-MAD (96 atoms): 476 s on 4 vCPUs (AMD EPYC).", "PBEsol single points in our DFT code, with a search for lower electronic states (96 atoms): 101 s on 8 vCPUs (AMD EPYC).", "the phases, bands and saddle relaxed again in LDA, in our DFT code, with steps from PET-MAD (96 atoms): 719 s on 4 vCPUs (AMD EPYC).", "LDA single points in our DFT code, with a search for lower electronic states (96 atoms): 71 s on 8 vCPUs (AMD EPYC).", "HSE06 single points in our DFT code, with a search for lower electronic states (96 atoms): 46 s on one H200.", "r²SCAN+rVV10 single points in our DFT code, with a search for lower electronic states and Berry phases (96 atoms): 443 s on 8 vCPUs (AMD EPYC).", "r²SCAN single points in our DFT code, with a search for lower electronic states and Berry phases (96 atoms): 384 s on 8 vCPUs (AMD EPYC).", "PBEsol single points in our DFT code, with a search for lower electronic states and Berry phases (96 atoms): 138 s on 8 vCPUs (AMD EPYC).", "LDA single points in our DFT code, with a search for lower electronic states and Berry phases (96 atoms): 98 s on 8 vCPUs (AMD EPYC)."]}